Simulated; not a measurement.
{"formula": "MgCO3", "space_group": "P321", "property": "effective masses", "method": {"name": "r²SCAN without spin–orbit coupling or phonons, as the bare bands' conductivity masses, averaged over each edge's carriers at 300 K", "program": "The DFT code and BoltzTraP2 26.3.1", "known_error": "We have no test on bands as narrow as its holes', whose masses depend strongly on the functional, and whose real carriers often hop as small polarons, while in our tests the electrons' masses of 12 semiconductors were 8% off HSE06's."}, "notes": ["A carrier's mass is the harmonic mean over directions.", "The distance to the next band is the least at one k-point, among the states within 0.1 eV of the edge.", "Values are capped at 50 mₑ. A heavier mass is only rough, and the interpolation's noise can make it far too light.", "The remaining notes are on the crystal's structure and ground state.", "The gap in r²SCAN is typically 20 to 30% too narrow, by our tests."], "values": {"electron_mass_mₑ": 1.2, "electron_masses_by_direction_mₑ": {"in the ab plane": 1.1, "along c": 1.3}, "electron_density_of_states_mass_mₑ": 1.1, "effective_density_of_conduction_states_at_300_K_per_cm3": 3e+19, "conduction_bottom_at": "A", "distance_to_the_next_conduction_band_eV": 0.21, "hole_mass_mₑ": 3.4, "hole_masses_by_direction_mₑ": {"in the ab plane": 2.3, "along c": "over 50"}, "hole_density_of_states_mass_mₑ": 15, "effective_density_of_valence_states_at_300_K_per_cm3": 1.5e+21, "valence_top_at": "K", "distance_to_the_next_valence_band_eV": 0.0}, "structure": {"cell": {"a": 4.62, "c": 7.644}, "sites": [["Mg", "1a", 0, 0, 0], ["Mg", "2d", "1/3", "2/3", 0.3366], ["C", "1b", 0, 0, 0.5], ["C", "2d", "1/3", "2/3", 0.8262], ["O", "3f", 0.7221, 0, 0.5], ["O", "6g", 0.0566, 0.3875, 0.8266]], "relaxed_in": "r²SCAN", "starting_structure": "a guess, made by putting other elements into another crystal's structure, and relaxing or resizing it with learned potentials"}, "ground_state": {"method": "r²SCAN", "program": "dft", "energy_above_hull_meV_per_atom": 28, "magnetic_order": "none"}, "notes_on_the_results": {"notes": ["Holes, whose edge lies at K: 2.29 mₑ in the ab plane and 110 along c, with a harmonic mean of 3.39. Their density-of-states mass, with all bands and valleys, is 15.4 mₑ. At the edge's own wavevector, the next band lies 0.01 eV lower. Among the states within 0.1 eV of the edge, that vertical distance falls to zero.", "The remaining notes are on the crystal's structure and ground state.", "The crystal lies 28 meV per atom above another structure of this formula, a measured one (COD 9000971) in space group R-3c."]}, "run_times": {"this_property": ["r²SCAN single point with band energies, 2 runs (15 atoms, 75 k-points): 8 s (bands at 1 k-point) and 13 s (bands at 54 k-points) on 4 vCPUs (AMD EPYC).", "r²SCAN single point with band energies, 4 runs (15 atoms, 75 k-points): from 9 s (bands at 256 k-points) to 13 s (bands at 320 k-points) on 16 vCPUs (AMD EPYC), summing to 45 s.", "BoltzTraP2, band interpolation and Boltzmann transport (15 atoms, 5 bands, 524 irreducible k-points): 8 s on 4 vCPUs (Intel Xeon).", "Together these used 14 vCPU-minutes."]}}